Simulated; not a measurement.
{"formula": "Ba2LaAsO6", "space_group": "Fm-3m", "property": "effective masses", "method": {"name": "r²SCAN without spin–orbit coupling or phonons, as the bare bands' conductivity masses, averaged over each edge's carriers at 300 K", "program": "The DFT code and BoltzTraP2 26.3.1", "known_error": "In our tests against HSE06 with spin–orbit coupling, r²SCAN's mean masses were 8% off for the electrons of 12 semiconductors and 13% off for the holes of nine, which were mostly too light."}, "notes": ["The distance to the next band is the least at one k-point, among the states within 0.1 eV of the edge.", "The remaining notes are on the crystal's structure and ground state.", "The gap in r²SCAN is typically 20 to 30% too narrow, by our tests."], "values": {"electron_mass_mₑ": 0.61, "electron_density_of_states_mass_mₑ": 1.2, "effective_density_of_conduction_states_at_300_K_per_cm3": 3.4e+19, "conduction_bottom_at": "X", "distance_to_the_next_conduction_band_eV": 0.99, "hole_mass_mₑ": 2.6, "hole_density_of_states_mass_mₑ": 8.4, "effective_density_of_valence_states_at_300_K_per_cm3": 6.1e+20, "valence_top_at": "Γ", "distance_to_the_next_valence_band_eV": 0.0}, "structure": {"cell": {"a": 8.411}, "sites": [["Ba", "8c", 0.25, 0.25, 0.25], ["La", "4a", 0, 0, 0], ["As", "4b", 0.5, 0.5, 0.5], ["O", "24e", 0.2793, 0, 0]], "relaxed_in": "r²SCAN", "starting_structure": "a calculated one from the Alexandria database"}, "ground_state": {"method": "r²SCAN", "program": "dft", "energy_above_hull_meV_per_atom": 78, "magnetic_order": "none"}, "notes_on_the_results": {"notes": ["Three bands meet at the valence top."]}, "run_times": {"this_property": ["r²SCAN single point with band energies, 3 runs (10 atoms, 4×4×4 k-mesh): from 3 s (bands at 20 k-points) to 9 s (bands at 120 k-points) on 4 vCPUs (AMD EPYC), summing to 15 s.", "r²SCAN single point with band energies, 3 runs (10 atoms, 4×4×4 k-mesh): from 6 s (bands at 206 k-points) to 21 s (bands at 320 k-points) on 16 vCPUs, summing to 38 s.", "BoltzTraP2, band interpolation and Boltzmann transport (10 atoms, 6 bands, 326 irreducible k-points): 14 s on 4 vCPUs (AMD EPYC).", "Together these used 12 vCPU-minutes."]}}